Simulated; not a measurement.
{"formula": "AgNiInF6", "space_group": "P-31c", "property": "refractive index and optical absorption", "method": {"name": "r²SCAN+U by independent particles, moved to HSE06's gap, without excitons, local fields, phonons or spin–orbit coupling", "program": "dft", "known_error": "We have no test on magnets, and in our tests on 54 other crystals with direct gaps over 1.2 eV, it missed the refractive index measured below the gap by 3% on average."}, "notes": ["In a magnet one shift for all transitions is crude, and those within an ion's own shell, which colour many such crystals, are missing.", "Spin–orbit coupling, which is left out, may change the gap and this spectrum.", "The onsets share the error of HSE06's gap. In our tests on 44 magnetic insulators of 3d metals, HSE06 missed the measured gap, mostly an edge of absorption, by 0.7 eV on average, and was usually too wide.", "The remaining notes are on the crystal's structure and ground state.", "In our tests on five chlorides and bromides, the gap in r²SCAN with a U was up to 1.5 eV too narrow. We have tested no fluoride, whose gap may be several eV too narrow.", "r²SCAN+U can choose the wrong magnetic order, or give one to a crystal that really has none."], "caution": "The crystal's structure or ground state is in some doubt; see the notes after the results.", "values": {"refractive_index_at_long_wavelengths": 1.53, "electronic_permittivity": 2.35, "refractive_index_at_589_nm": 1.55, "refractive_index_at_589_nm_by_polarisation": {"across c": 1.55, "along c": 1.53}, "birefringence_at_long_wavelengths": 0.022, "birefringence_at_589_nm": 0.022, "abbe_number": 52, "onset_of_direct_absorption_at_1_per_μm_eV": 4.35, "onset_above_band_gap_eV": 0.61, "onset_of_direct_absorption_at_10_per_μm_eV": 5.41, "direct_absorption_at_589_nm_per_μm": 0, "efficiency_of_an_ideal_solar_cell_0.5_μm_thick_by_direct_absorption_percent": 0.0}, "structure": {"cell": {"a": 5.473, "c": 10.052}, "sites": [["Ag", "2b", 0, 0, 0], ["Ni", "2c", "1/3", "2/3", 0.25], ["In", "2d", "2/3", "1/3", 0.25], ["F", "12i", 0.0103, 0.3723, 0.1417]], "relaxed_in": "r²SCAN+U (U = 2.4 eV on Ni)", "starting_structure": "a calculated one from the Alexandria database"}, "ground_state": {"method": "r²SCAN+U", "program": "dft", "energy_above_hull_meV_per_atom": 39, "magnetic_order": "antiferromagnetic", "kind_of_order_is_decided_in_this_method": false}, "notes_on_the_results": {"notes": ["Every transition is moved up by 1.53 eV, which makes the least direct gap 3.75 eV, as in HSE06. That is also its band gap, to within 0.02 eV.", "The transition across r²SCAN+U's least direct gap, at Γ, is forbidden or nearly so: its Kane energy 2|p|²/m is under 0.01 eV. No transition at that point up to 3.0 eV higher has a mean Kane energy of 1 eV.", "Direct absorption that is under 1 per μm, but can still matter in a thick piece, begins at the least direct gap of 3.75 eV.", "The polarisations' onsets lie close together: their spread, from where one reaches 1 per μm to where all do, is 0.03 eV.", "Up to 11 eV, the mean ε₂, smoothed, has peaks of 0.63 at 5.5 eV, 0.41 at 6.2 eV and 1.9 at 9.7 eV.", "The remaining notes are on the crystal's structure and ground state.", "The magnetic order is undecided, since the lowest states are too close to rank with confidence.", "The gap depends on the order: in r²SCAN+U and on the same k-points, another state, with a net moment of 2.0 μB per formula unit, has a gap that is 0.06 eV narrower."]}, "run_times": {"this_property": ["HSE06 single point with band energies (18 atoms, 32 k-points, bands at 3 k-points, spin-polarised): 99 s on 16 vCPUs (AMD EPYC).", "r²SCAN+U single point with independent-particle optics, 2 runs (18 atoms, 196 k-points, spin-polarised): 61 s (1 k-point for the optics, 37 empty bands) and 19 min (66 empty bands) on 16 vCPUs (AMD EPYC).", "Together these used 5.8 vCPU-hours."]}}